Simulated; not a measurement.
{"formula": "HfZr2Si2", "space_group": "P4/mbm", "property": "relaxed structure and formation energy", "method": {"name": "r²SCAN", "program": "dft", "known_error": "On alloys and other crystals with few anions or none in our tests, it missed measured formation enthalpies by 0.05 eV per atom and volumes by 1.5% on average. Its competing phases and elements may have used any of our builds. Put on one zero, their energies agreed within 0.13 meV per atom in nine of ten, but about one magnetic run in fifty ended in another state."}, "notes": ["A learned potential took the relaxation's first steps, and DFT finished it. No distortion of lower symmetry was looked for, except any that an order of spins or orbitals brings, so the crystal may be unstable against one.", "The values with spin–orbit coupling rest on a further run, with no atom moved. All the others leave it out.", "The hull is built from a list of measured and predicted phases of these elements, in the same method. Most of those were relaxed by a learned potential and then loosely by DFT, which in a few left the potential's cell as it was.", "In our tests the cohesive energies of 22 transition metals missed by 0.4 eV per atom on average, and a compound carries its elements' errors in proportion.", "The states at the Fermi level are averaged over about 0.1 eV.", "The formation energy is relative to hcp Hf, ω-Zr (lower in r²SCAN than its usual form) and diamond Si.", "Our list of phases has no other structure of this formula, so none was compared."], "structure": {"cell": {"a": 7.056, "c": 3.712}, "sites": [["Hf", "2a", 0, 0, 0], ["Zr", "4h", 0.1731, 0.6731, 0.5], ["Si", "4g", 0.3767, 0.8767, 0]], "relaxed_in": "r²SCAN", "before_relaxation": {"source": "a calculated one from the Open Quantum Materials Database", "space_group": "P4/mbm", "cell": {"a": 7.075, "c": 3.703}, "sites": [["Hf", "2a", 0, 0, 0], ["Zr", "4h", 0.1736, 0.6736, 0.5], ["Si", "4g", 0.3767, 0.8767, 0]]}}, "values": {"formation_energy_eV_per_atom": -0.911, "energy_above_hull_meV_per_atom": 0, "cohesive_energy_eV_per_atom": 6.33, "band_gap_eV": 0.0, "states_at_fermi_level_per_eV_per_atom": 0.72, "unenhanced_sommerfeld_coefficient_mJ_per_K2_per_mol_of_atoms": 1.7, "density_g_per_cm3": 7.5, "volume_Å3_per_atom": 18.48, "magnetic_order": "none", "formation_energy_with_spin_orbit_eV_per_atom": -0.911, "band_gap_with_spin_orbit_eV": 0.0, "states_at_fermi_level_with_spin_orbit_per_eV_per_atom": 0.73, "dimensions_of_bonding": 3, "is_polar": false, "nearest_neighbours_Å": {"Si–Si": 2.46, "Zr–Si": 2.75, "Hf–Si": 2.8}, "neighbours": {"Hf": "4 Si at 2.80 Å, 8 Zr at 3.20 Å and 2 Hf at 3.71 Å", "Zr": "6 Si (2 at 2.75 and 4 at 2.82 Å), 4 Hf at 3.20 Å and 7 Zr (1 at 3.45, 4 at 3.69 and 2 at 3.71 Å)", "Si": "1 Si at 2.46 Å, 6 Zr (2 at 2.75 and 4 at 2.82 Å) and 2 Hf at 2.80 Å"}, "lowest_mixture_of_other_formulas": [{"formula": "Zr3Si2", "space_group": "P4/mbm", "share_of_atoms": 0.571, "formation_energy_eV_per_atom": -0.928, "structure_is_from": "the Materials Project"}, {"formula": "Hf3Zr2Si4", "space_group": "P2_1/c", "share_of_atoms": 0.257, "formation_energy_eV_per_atom": -0.917, "structure_is_from": "Alexandria"}, {"formula": "Hf2Si", "space_group": "I4/mcm", "share_of_atoms": 0.171, "formation_energy_eV_per_atom": -0.789, "structure_is_from": "the Materials Project"}], "energy_above_that_mixture_meV_per_atom": -9}, "notes_on_the_results": {"notes": ["The relaxed crystal is itself among the listed phases, one from OQMD.", "No lower state came from starting with parallel or opposed spins. The first, coarse run had moments, which died in the relaxation."]}, "run_times": {"relaxation_and_ground_state": ["The learned potential PET-MAD, first guess at the structure, which DFT may not use (10 atoms): 11 s on 4 vCPUs (Intel Xeon).", "r²SCAN single point, 8 runs (10 atoms): from 8 s (192 k-points, light settings) to 16 s (180 k-points, spin-polarised, light settings) on 4 vCPUs (AMD EPYC), summing to 99 s.", "r²SCAN single point, 4 runs (20 atoms, spin-polarised, light settings): from 10 s (96 k-points) to 14 s (90 k-points) on 16 vCPUs (AMD EPYC), summing to 50 s.", "r²SCAN relaxation, 2 runs (10 atoms, 192 k-points, spin-polarised, 5 steps): 11 to 13 s each on 16 vCPUs (AMD EPYC).", "r²SCAN single point with band energies (10 atoms, 224 k-points, bands at 138 k-points): 7 s on 16 vCPUs (AMD EPYC).", "r²SCAN single point with density of states (10 atoms, 108 k-points, 864-point k-mesh for the density of states): 18 s on 4 vCPUs (AMD EPYC).", "r²SCAN+SOC single point with density of states (10 atoms, 108 k-points, 864-point k-mesh for the density of states): 16 s on 16 vCPUs (AMD EPYC).", "Together these used 34 vCPU-minutes."]}}